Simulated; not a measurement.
{"formula": "La3SnO", "space_group": "C2/m", "property": "orbital make-up of the electronic states", "method": {"name": "r²SCAN+rVV10, with Löwdin's projections of the states", "program": "our DFT code", "known_error": "In our tests on 61 crystals, our DFT code and VASP agreed within 0.05 eV on a centre and 1 point on a share nine times in ten, but another choice of orbitals often changes a share by 10 to 60% of itself, and typically moves a centre by 0.1 eV, or by 0.3 for an early metal's d and 0.7 for a metal's p."}, "notes": ["Our DFT code projects the states on free atoms' orbitals, made orthogonal by Löwdin's method, and our own script averages over energy, so counts and shares are approximate.", "A shell's centre is the mean energy of the middle 80% of its filled states, over all its element's atoms, and its marks are the means around their 10% and 90% points. Its count includes its share of the bonds, so a formally empty shell has one too.", "What a shell has below the lowest energy that is counted, as in the 2s bands of N, O and F, is left out, so its count can be short.", "Energies are from the Fermi level, and states are counted down to −12 eV, or −17 for Sn 5s. A shell may have gaps between its marks, so its centre is a mean and needn't be a level. Weight in a distant band can pull a mark far out, and the centre too.", "Densities of states are of both spins, and are converged to about 5%, except beside narrow peaks and in dips. Those at the Fermi level are averaged over about 0.1 eV, so beside a steep edge they take in its tail.", "The rest of the states lies in shells that aren't named, such as most elements' outer s, or in no orbital, as between the atoms. Most metals' empty p shells aren't projected on, so their neighbours' counts and shares take in part of that weight.", "The d shell of La is wide enough to take in part of the neighbours' states, so its weight in the filled states and at the Fermi level can be too high.", "The f shell of La is empty in the free atom, so its count is mixed in from other states, and its weight in the filled states and at the Fermi level depends much on the projection.", "These states are calculated without spin–orbit coupling, which would split Sn 5p."], "structure": {"cell": {"a": 12.782, "b": 5.12, "c": 9.049, "beta": 110.89}, "sites": [["La", "2a", 0, 0, 0], ["La", "2c", 0, 0, 0.5], ["La", "4i", 0.2833, 0, 0.3856], ["La", "4i", 0.2798, 0, 0.893], ["Sn", "4i", 0.4923, 0, 0.7453], ["O", "4i", 0.2, 0, 0.0962]], "relaxed_in": "r²SCAN+rVV10", "starting_structure": "a calculated one from the Alexandria database"}, "values": {"filled_shells": {"La 5d": {"electrons_per_atom": 1.9, "centre_eV": -1.9, "lower_mark_eV": -6.0, "upper_mark_eV": -0.2}, "La 4f": {"electrons_per_atom": 0.2, "centre_eV": -2.09, "lower_mark_eV": -5.5, "upper_mark_eV": -0.2}, "Sn 5s": {"electrons_per_atom": 1.4, "centre_eV": -7.09, "lower_mark_eV": -7.4, "upper_mark_eV": -6.3}, "Sn 5p": {"electrons_per_atom": 2.9, "centre_eV": -1.73, "lower_mark_eV": -2.5, "upper_mark_eV": -0.9}, "O 2p": {"electrons_per_atom": 4.7, "centre_eV": -5.25, "lower_mark_eV": -5.9, "upper_mark_eV": -4.4}}, "states_at_the_fermi_level_per_eV_per_atom": 0.59, "mean_states_per_eV_per_atom_in_ranges_from_the_fermi_level": {"−1.5 to 0 eV": 0.6, "−0.3 to 0 eV": 0.74, "0 to 0.3 eV": 0.62, "0 to 1.5 eV": 1.03}, "shares_at_the_fermi_level_percent": {"La 5d": 76, "La 4f": 9, "Sn 5p": 7, "O 2p": 1, "the rest": 7}, "states_at_the_fermi_level_per_eV_per_atom_of_its_element": {"La 5d": 0.74, "La 4f": 0.09, "Sn 5s": 0.006, "Sn 5p": 0.19, "O 2p": 0.036}}, "ground_state": {"method": "r²SCAN+rVV10", "program": "our DFT code", "energy_above_hull_meV_per_atom": 67, "magnetic_order": "none"}, "notes_on_the_results": {"notes": ["Within 1.5 eV of the Fermi level the density of states, per eV and atom and averaged over about 0.1 eV, is highest (1.71) at the upper end of that range. Within 1.5 eV of the Fermi level it is lowest (0.37) at −0.90 eV.", "The remaining notes are on the crystal's structure and ground state.", "The crystal lies 67 meV per atom above another structure of this formula, one from Alexandria in space group Pm-3m."]}, "run_times": {"this_property": ["Our DFT code, r²SCAN+rVV10 single point with density of states (10 atoms, 320 k-points, 1,568-point k-mesh for the density of states): 60 s on 16 vCPUs (AMD EPYC)."]}}